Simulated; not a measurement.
{"formula": "Ir5In7", "space_group": "I4mm", "property": "Bader charges", "method": {"name": "r²SCAN, with Bader's analysis of the density", "program": "our DFT code", "known_error": "In our tests on over 100 crystals, our DFT code's and VASP's mean charges of an element differed by 0.01 e in the median, and by about 0.3 e at most, in perchlorates, where our DFT code's match a calculation with all the electrons."}, "notes": ["Sites are numbered by element in the order of the structure's list, and are given only where an element's atoms differ by 0.05 e or more.", "A Bader charge is not an oxidation state: in a salt it's usually smaller, and in an alloy it also counts how the atoms share the space.", "Our own script averages the atoms' charges, and gives any maximum of the density on a bond between two like atoms of a non-metal or metalloid to those atoms.", "Electrons between the atoms, as in an electride, count as an atom's unless the density has a maximum there.", "The values leave out spin–orbit coupling."], "structure": {"cell": {"a": 8.724, "c": 6.305}, "sites": [["Ir", "2a", 0, 0, 0], ["Ir", "8d", 0.2369, 0, 0.2783], ["In", "2a", 0, 0, 0.5843], ["In", "4b", 0, 0.5, 0.0428], ["In", "8c", 0.2178, 0.2178, 0.9502]], "relaxed_in": "r²SCAN", "starting_structure": "a calculated one, made by putting other elements into a structure from the Materials Project or the Crystallography Open Database and relaxing it with the learned potential PET-OMat"}, "values": {"mean_charges_e": {"Ir": -0.96, "In": 0.68}, "charges_of_unlike_sites_e": {"Ir1": -0.86, "Ir2": -0.98}, "mean_basin_volumes_Å3": {"Ir": 21.7, "In": 18.7}}, "ground_state": {"method": "r²SCAN", "program": "our DFT code", "energy_above_hull_meV_per_atom": 51, "magnetic_order": "none"}, "run_times": {"this_property": ["Our DFT code, r²SCAN single point with Bader charges (12 atoms, 360 k-points): 49 s on 4 vCPUs (AMD EPYC)."]}}